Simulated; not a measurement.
{"formula": "SrAlOsO6", "space_group": "P312", "property": "Bader charges", "method": {"name": "r²SCAN, with Bader's analysis of the density", "program": "our DFT code", "known_error": "In our tests on over 100 crystals, our DFT code's and VASP's mean charges of an element differed by 0.01 e in the median, and by about 0.3 e at most, in perchlorates, where our DFT code's match a calculation with all the electrons."}, "notes": ["A Bader charge is not an oxidation state: in a salt it's usually smaller, and in an alloy it also counts how the atoms share the space.", "Our own script averages the atoms' charges, and gives any maximum of the density on a bond between two like atoms of a non-metal or metalloid to those atoms.", "The values leave out spin–orbit coupling.", "The remaining notes are on the crystal's structure and ground state.", "The ground state's two gaps alone don't show whether spin–orbit coupling has inverted the bands.", "With spin–orbit coupling a gap in r²SCAN is usually too narrow, unless the bands are inverted, so it needn't be nearer the real one than the gap without.", "The magnetic orders were compared without spin–orbit coupling, which is strong on Os, and can change which is lowest.", "r²SCAN can choose the wrong magnetic order, or give one to a crystal that really has none."], "caution": "The crystal's structure or ground state is in some doubt; see the notes after the results.", "structure": {"cell": {"a": 5.046, "c": 5.339}, "sites": [["Sr", "1a", 0, 0, 0], ["Al", "1d", "1/3", "2/3", 0.5], ["Os", "1f", "2/3", "1/3", 0.5], ["O", "6l", 0.3903, 0.0015, 0.6981]], "relaxed_in": "r²SCAN", "starting_structure": "a calculated one from the Alexandria database"}, "values": {"mean_charges_e": {"Sr": 1.72, "Al": 2.59, "Os": 2.78, "O": -1.18}, "mean_basin_volumes_Å3": {"Sr": 17.6, "Al": 3.1, "Os": 9.5, "O": 14.6}}, "ground_state": {"method": "r²SCAN", "program": "our DFT code", "energy_above_hull_meV_per_atom": 20, "magnetic_order": "antiferromagnetic"}, "notes_on_the_results": {"notes": ["The remaining notes are on the crystal's structure and ground state.", "Without a U, the gap in r²SCAN of a compound with moments on an open d shell can be several times too narrow."]}, "run_times": {"this_property": ["Our DFT code, r²SCAN single point with Bader charges (18 atoms, 256 k-points, spin-polarised): 1.7 min on 16 vCPUs (Intel Xeon)."]}}